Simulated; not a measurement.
{"formula": "CuCoGaO4", "space_group": "Imma", "property": "orbital make-up of the electronic states", "method": {"name": "r²SCAN+U (U = 3 eV on Cu and 2.3 eV on Co), with Löwdin's projections of the states", "program": "our DFT code", "known_error": "In our tests on eleven compounds of Cr to Ni, VASP's U, which acts on other orbitals than our DFT code's, gave the d states 1 to 9 points more of the valence edge, in one made the lowest empty state another band's, and moved the d states' centre up by up to 0.4 eV and the anion's p down by up to 0.6 in the five where those were compared, while another choice of orbitals often changes a share by 10 to 60% of itself."}, "notes": ["Our DFT code projects the states on free atoms' orbitals, made orthogonal by Löwdin's method, and our own script averages over energy, so counts and shares are approximate.", "A shell's centre is the mean energy of the middle 80% of its filled states, over all its element's atoms, and its marks are the means around their 10% and 90% points. Its count includes its share of the bonds, so a formally empty shell has one too.", "What a shell has below the lowest energy that is counted, as in the 2s bands of N, O and F, is left out, so its count can be short.", "Energies are from the valence-band top, and states are counted down to −12 eV, or −17 for Ga 4s. A shell may have gaps between its marks, so its centre is a mean and needn't be a level. Weight in a distant band can pull a mark far out, and the centre too.", "The U lowers the filled states of the shell that it acts on and raises the empty ones, so these figures depend on its size.", "The shares of the highest filled and the lowest empty state are means over any states that are degenerate with them. Those within 0.3 eV can differ, since a flatter band nearby can outweigh that state.", "The rest of the states lies in shells that aren't named, such as most elements' outer s, or in no orbital, as between the atoms. Most metals' empty p shells aren't projected on, so their neighbours' counts and shares take in part of that weight.", "The remaining notes are on the crystal's structure and ground state.", "In our tests on ten oxides and oxychlorides of divalent Cu, the gap in r²SCAN with a U missed measured ones by 0.4 eV on average, and was from 1.0 too narrow to 0.4 too wide.", "r²SCAN+U can choose the wrong magnetic order, or give one to a crystal that really has none.", "Where Cu is beyond divalent, the gap and the moments can be false: r²SCAN with a U gave both to LaCuO₃, whose films are paramagnetic metals (Wang et al., arXiv:2504.07369, 2025)."], "caution": "The crystal's structure or ground state is in some doubt; see the notes after the results.", "structure": {"cell": {"a": 5.87, "b": 5.873, "c": 8.319}, "sites": [["Cu", "4c", 0.25, 0.25, 0.25], ["Co", "4e", 0, 0.25, 0.6248], ["Ga", "4a", 0, 0, 0], ["O", "8h", 0, 0.0193, 0.2378], ["O", "8i", 0.2257, 0.25, 0.0097]], "relaxed_in": "r²SCAN+U (U = 3 eV on Cu and 2.3 eV on Co)", "starting_structure": "a calculated one from the Alexandria database"}, "values": {"filled_shells": {"Cu 3d": {"electrons_per_atom": 9.0, "centre_eV": -5.04, "lower_mark_eV": -6.9, "upper_mark_eV": -2.7}, "Co 3d": {"electrons_per_atom": 7.1, "centre_eV": -2.86, "lower_mark_eV": -5.6, "upper_mark_eV": -0.6}, "Ga 4s": {"electrons_per_atom": 0.5, "centre_eV": -6.3, "lower_mark_eV": -7.5, "upper_mark_eV": -3.6}, "Ga 4p": {"electrons_per_atom": 0.7, "centre_eV": -4.64, "lower_mark_eV": -6.6, "upper_mark_eV": -2.2}, "O 2p": {"electrons_per_atom": 5.0, "centre_eV": -3.52, "lower_mark_eV": -6.5, "upper_mark_eV": -1.1}}, "shares_within_0.3_eV_of_the_valence_band_top_percent": {"O 2p": 48, "Co 3d": 45, "Cu 3d": 6, "the rest": 1}, "shares_within_0.3_eV_of_the_conduction_band_bottom_percent": {"Cu 3d": 44, "O 2p": 43, "Co 3d": 7, "Ga 4p": 1, "the rest": 5}, "shares_of_the_highest_filled_state_percent": {"O 2p": 53, "Co 3d": 38, "Cu 3d": 7, "the rest": 1}, "shares_of_the_lowest_empty_state_percent": {"Cu 3d": 51, "O 2p": 38, "Co 3d": 3, "Ga 4p": 1, "the rest": 7}}, "ground_state": {"method": "r²SCAN+U", "program": "our DFT code", "energy_above_hull_meV_per_atom": 61, "magnetic_order": "antiferromagnetic"}, "notes_on_the_results": {"notes": ["The remaining notes are on the crystal's structure and ground state.", "The electrons with a U may settle in several states, and this is the lowest that a search found in this cell."]}, "run_times": {"this_property": ["Our DFT code, r²SCAN+U single point with density of states (28 atoms, 100 k-points, 700-point k-mesh for the density of states, spin-polarised): 1.9 min on 16 vCPUs (AMD EPYC)."]}}